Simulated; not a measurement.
{"formula": "Ca4GeP4", "space_group": "P4_2/nmc", "property": "infrared spectrum", "method": {"name": "r²SCAN, from the harmonic vibrations at Γ and the Born charges", "program": "dft", "known_error": "In our tests of r²SCAN on 200 measured infrared and Raman lines of 41 crystals, half of the frequencies were within 1.6% and nine in ten within 7%, soft ones worst, but no intensity was compared with a measurement."}, "notes": ["By symmetry, the optical modes are 4A1g + 5B1g + 2B2g + 7Eg, seen in Raman spectra alone; 4A2u + 6Eu, seen in infrared spectra alone; and 2A1u + 2A2g + 2B1u + 4B2u, seen in neither.", "Only a few kinds of bond are examined in naming a mode's motion, so it may also stretch others.", "The lines are at their harmonic, transverse frequencies. Stability away from Γ wasn't calculated. Intensities are areas, averaged over directions and for a mole of the formula as it's written. A relative one has the largest as 100, and is null where symmetry forbids the line. Brackets give the direction of the field that is absorbed. Only the main shares of the kinetic energy are given."], "caution": "Some of these results are doubtful; see the notes after them.", "values": {"infrared_active_lines": 10, "strongest_line_cm-1": 230, "its_intensity_km_per_mol": 1845, "total_intensity_km_per_mol": 5367, "highest_polar_longitudinal_frequency_cm-1": 375, "lines": [{"frequency_cm-1": 98, "symmetry": "A2g", "relative_intensity": null, "raman_active": false, "kinetic_energy": "Ca 77%, P 23%"}, {"frequency_cm-1": 104, "symmetry": "B1g", "relative_intensity": null, "raman_active": true, "kinetic_energy": "P 35%, Ge 34%, Ca 31%", "motion": "shifts GeP₄ groups"}, {"frequency_cm-1": 106, "symmetry": "Eg", "relative_intensity": null, "raman_active": true, "kinetic_energy": "Ge 44%, Ca 37%, P 19%"}, {"frequency_cm-1": 113, "symmetry": "Eu (⊥ c)", "relative_intensity": 0, "raman_active": false, "kinetic_energy": "Ca 51%, P 49%"}, {"frequency_cm-1": 126, "symmetry": "B1u", "relative_intensity": null, "raman_active": false, "kinetic_energy": "Ca 86%"}, {"frequency_cm-1": 135, "symmetry": "Eg", "relative_intensity": null, "raman_active": true, "kinetic_energy": "Ca 70%, P 19%"}, {"frequency_cm-1": 135, "symmetry": "A1u", "relative_intensity": null, "raman_active": false, "kinetic_energy": "Ca 94%"}, {"frequency_cm-1": 135, "symmetry": "Eu (⊥ c)", "relative_intensity": 10, "raman_active": false, "kinetic_energy": "Ca 84%"}, {"frequency_cm-1": 147, "symmetry": "B1g", "relative_intensity": null, "raman_active": true, "kinetic_energy": "Ca 83%, P 16%"}, {"frequency_cm-1": 148, "symmetry": "A1g", "relative_intensity": null, "raman_active": true, "kinetic_energy": "Ca 90%"}, {"frequency_cm-1": 152, "symmetry": "B2g", "relative_intensity": null, "raman_active": true, "kinetic_energy": "Ca 81%, P 19%"}, {"frequency_cm-1": 155, "symmetry": "A2u (∥ c)", "relative_intensity": 0, "raman_active": false, "kinetic_energy": "Ca 63%, Ge 34%"}, {"frequency_cm-1": 167, "symmetry": "B1u", "relative_intensity": null, "raman_active": false, "kinetic_energy": "P 86%", "motion": "turns GeP₄ groups"}, {"frequency_cm-1": 171, "symmetry": "Eg", "relative_intensity": null, "raman_active": true, "kinetic_energy": "P 68%, Ca 27%", "motion": "turns GeP₄ groups"}, {"frequency_cm-1": 177, "symmetry": "B2u", "relative_intensity": null, "raman_active": false, "kinetic_energy": "Ca 98%"}, {"frequency_cm-1": 186, "symmetry": "Eg", "relative_intensity": null, "raman_active": true, "kinetic_energy": "Ca 84%"}, {"frequency_cm-1": 194, "symmetry": "Eu (⊥ c)", "relative_intensity": 0, "raman_active": false, "kinetic_energy": "P 39%, Ge 37%, Ca 23%", "motion": "bends GeP₄ groups"}, {"frequency_cm-1": 197, "symmetry": "Eu (⊥ c)", "relative_intensity": 8, "raman_active": false, "kinetic_energy": "P 51%, Ca 47%"}, {"frequency_cm-1": 197, "symmetry": "A1g", "relative_intensity": null, "raman_active": true, "kinetic_energy": "Ca 63%, P 37%"}, {"frequency_cm-1": 201, "symmetry": "Eg", "relative_intensity": null, "raman_active": true, "kinetic_energy": "Ca 66%, P 28%"}, {"frequency_cm-1": 205, "symmetry": "A2u (∥ c)", "relative_intensity": 83, "raman_active": false, "kinetic_energy": "P 61%, Ca 37%"}, {"frequency_cm-1": 206, "symmetry": "B2u", "relative_intensity": null, "raman_active": false, "kinetic_energy": "P 55%, Ca 45%"}, {"frequency_cm-1": 206, "symmetry": "A1u", "relative_intensity": null, "raman_active": false, "kinetic_energy": "P 94%", "motion": "bends GeP₄ groups"}, {"frequency_cm-1": 208, "symmetry": "B1g", "relative_intensity": null, "raman_active": true, "kinetic_energy": "P 40%, Ge 34%, Ca 26%", "motion": "bends GeP₄ groups"}, {"frequency_cm-1": 220, "symmetry": "A2g", "relative_intensity": null, "raman_active": false, "kinetic_energy": "P 77%, Ca 23%", "motion": "turns GeP₄ groups"}, {"frequency_cm-1": 220, "symmetry": "B1g", "relative_intensity": null, "raman_active": true, "kinetic_energy": "Ca 51%, P 47%"}, {"frequency_cm-1": 230, "symmetry": "A1g", "relative_intensity": null, "raman_active": true, "kinetic_energy": "P 55%, Ca 45%"}, {"frequency_cm-1": 230, "symmetry": "Eu (⊥ c)", "relative_intensity": 100, "raman_active": false, "kinetic_energy": "P 55%, Ca 45%"}, {"frequency_cm-1": 242, "symmetry": "B2g", "relative_intensity": null, "raman_active": true, "kinetic_energy": "P 81%, Ca 19%", "motion": "bends GeP₄ groups"}, {"frequency_cm-1": 248, "symmetry": "Eg", "relative_intensity": null, "raman_active": true, "kinetic_energy": "P 84%", "motion": "bends GeP₄ groups"}, {"frequency_cm-1": 249, "symmetry": "A2u (∥ c)", "relative_intensity": 1, "raman_active": false, "kinetic_energy": "Ca 47%, P 33%, Ge 19%"}, {"frequency_cm-1": 249, "symmetry": "B2u", "relative_intensity": null, "raman_active": false, "kinetic_energy": "Ca 52%, P 48%"}, {"frequency_cm-1": 331, "symmetry": "Eg", "relative_intensity": null, "raman_active": true, "kinetic_energy": "P 68%, Ge 29%", "motion": "stretches Ge–P antisymmetrically"}, {"frequency_cm-1": 331, "symmetry": "Eu (⊥ c)", "relative_intensity": 73, "raman_active": false, "kinetic_energy": "P 69%, Ge 26%", "motion": "stretches Ge–P antisymmetrically"}, {"frequency_cm-1": 334, "symmetry": "B1g", "relative_intensity": null, "raman_active": true, "kinetic_energy": "P 61%, Ge 31%", "motion": "stretches Ge–P antisymmetrically"}, {"frequency_cm-1": 344, "symmetry": "A1g", "relative_intensity": null, "raman_active": true, "kinetic_energy": "P 98%", "motion": "stretches Ge–P symmetrically"}, {"frequency_cm-1": 353, "symmetry": "B2u", "relative_intensity": null, "raman_active": false, "kinetic_energy": "P 95%", "motion": "stretches Ge–P symmetrically"}, {"frequency_cm-1": 357, "symmetry": "A2u (∥ c)", "relative_intensity": 13, "raman_active": false, "kinetic_energy": "P 68%, Ge 24%", "motion": "stretches Ge–P antisymmetrically"}]}, "structure": {"origin_choice": 2, "cell": {"a": 8.295, "c": 6.191}, "sites": [["Ca", "8g", 0.25, 0.0184, 0.5696], ["Ge", "2a", 0.75, 0.25, 0.75], ["P", "8g", 0.25, 0.517, 0.0369]], "relaxed_in": "r²SCAN", "starting_structure": "a calculated one from the Alexandria database"}, "ground_state": {"method": "r²SCAN", "program": "dft", "energy_above_hull_meV_per_atom": 26, "magnetic_order": "none"}, "notes_on_the_results": {"notes": ["The second strongest line, at 205 cm⁻¹, is 83% as strong as the strongest, so a small error could make them change places.", "The Born charges, as means over directions and each element's atoms, are 2.35 for Ca, 2.46 for Ge and −2.96 for P. A line's dipole needn't follow from the mean Born charges, since their principal values run from −3.83 to −2.26 for P.", "The remaining notes are on the crystal's structure and ground state.", "The crystal lies 26 meV per atom above another structure of this formula, one built by analogy with a form of Ca₄SiP₄, in space group P-43n.", "In r²SCAN, a gap as narrow as this crystal's is often half the real one, or less."]}, "run_times": {"this_property": ["r²SCAN DFPT Γ-point phonons, permittivity and Born charges with their ground state (18 atoms, 96 k-points, further k-points of its own for the field's response): 2.1 min on 16 vCPUs (AMD EPYC)."]}}